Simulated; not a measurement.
{"material": "Fd-3m PrMg₂(111) on Fm-3m ZrB₁₂(111)", "family": "joints between two conductors", "design": {"substrate": "ZrB12", "film": "PrMg2", "fit": 1}, "method": "One abrupt interface between two stoichiometric slabs in vacuum, at 0 K, with the film strained to the substrate. Indices are on the axes of each space group's standard setting. Each crystal was relaxed beforehand in r²SCAN+rVV10 in VASP. The learned potential PET-MAD ranked its faces and endings, and with D3 chose the arrangement, and but for magnetic metals and some other magnets set the film's thinning and inner displacements and each slab's far face, which DFT holds as they are. r²SCAN+rVV10 in our DFT code (PAW, 480 eV, dipole correction) relaxed up to 6 Å on each side of the interface, and the same atoms of each slab alone, for up to three pairs of endings. The values are those of the pair with the highest work of separation less the cost of its two cuts, which is the potential's less what the bare slabs gain in DFT. That pair's bare substrate is then looked up in a table, made once beforehand, of the slabs that this library's calculations relaxed for the same cut of that face. The lowest in the same cell and on the same k-mesh is taken, unless one on another mesh, or in a smaller cell that tiles this one, is clearly lower. Any with more paired anions is passed over. The table's slab is run as it stands, in this cell and on this k-mesh, and here it's 0.23 J/m² lower than the search's own. So the work of separation, the substrate's bare levels and the contact potential are that slab's. The bare film is the search's own, and may not be its lowest.", "check_against_measurements": {"summary": "The works were compared with published values for 30 pairs. The 6 pairs of solid elements, whose values rest on estimated surface energies, were 0.27 J/m² off (root mean square), but the 24 of a metal on a carbide, nitride or boride, mostly measured as liquid drops and then raised by 28% (the median by which the solid metals' calculated surface energies exceed their liquids' measured surface tensions), were 1.3 J/m² too high on average, and their differences hardly beat predicting none (1.15 against 1.26 J/m²). The work functions of 41 faces, nearly all of elements, were 0.31 eV off, and 0.11 eV too low on average. Works between other compounds, and the distance, are unchecked. About a fifth of the library was added after this comparison: most of its magnets, ordered alloys and semimetals, every crystal of over 24 atoms, and those with Pr, Nd or a noble gas.", "properties": {"work of separation": {"bar": "missed, with an error in a change of 1.18 J/m², against a bar of 0.45 and 1.44 for predicting no change", "least_change_taken_as_resolved": "1.45 J/m²"}, "contact potential": {"bar": "missed, with an error in a change of 0.41 eV, against a bar of 0.30 and 0.82 for predicting no change", "least_change_taken_as_resolved": "0.45 eV"}}}, "warnings": ["The 4f electrons of Pr are held in the core, as for a trivalent atom, by pslibrary's PAW files with an added f projector that was set by agreement with VASP.", "Nothing tests how far the two crystals would react in time, or whether this interface could be grown. Other faces, endings or oxygen contents can give very different values."], "caution": "Some of these results are doubtful; see the notes after them.", "substrate": {"formula": "ZrB12", "space_group": "Fm-3m", "lattice_lengths_A": [7.388, 7.388, 7.388], "face": "(111)", "cells_in_the_ending": 1, "outer_planes_before_relaxing": "B₆, B₃ at 1.4 Å, Zr at 2.1 Å, B₃ at 2.8 Å", "on_the_relaxed_bare_face": "each element's outermost atom lies at a depth of 0.0 Å for B and 2.4 Å for Zr", "bare_work_function_eV": 5.45}, "film": {"formula": "PrMg2", "space_group": "Fd-3m", "lattice_lengths_A": [8.689, 8.689, 8.689], "face": "(111)", "cells_in_the_ending": 1, "outer_planes_before_relaxing": "Mg₃, Pr at 1.9 Å, Mg at 2.5 Å", "on_the_relaxed_bare_face": "each element's outermost atom lies at a depth of 0.0 Å for Mg and 2.0 Å for Pr", "note": "The lattice lengths are the unstrained crystal's, and the bare levels the strained film's.", "bare_work_function_eV": 3.9}, "fit": "3 cells of PrMg₂(111) on 4 of ZrB₁₂(111), with [11-2] along [10-1], in 94.5 Å² and 210 atoms; the film is strained by −1.8% and −1.8% in the plane and +1.5% along its normal", "values": {"work_of_separation_J_per_m2": 4.12, "shortest_distance_across_A": 2.33, "contact_potential_eV": -1.54}, "standard_errors": {}, "definitions": {"work_of_separation_J_per_m2": "The energy to part the interface into two relaxed slabs, with the film still strained.", "shortest_distance_across_A": "The shortest distance between an atom of the substrate and one of the film.", "contact_potential_eV": "The film's work function less the substrate's, on the bare faces that join."}, "search": ["the learned potential PET-MAD, with D3's dispersion, relaxed 32 placings of 4 pairs of endings, and has a work of separation of 4.68 J/m² for this one, against its own bare slabs", "ZrB₁₂ ends, before relaxing and in one cell of its face, in B₆, B₃ at 1.4 Å, Zr at 2.1 Å, B₃ at 2.8 Å", "PrMg₂ ends, before relaxing and in one cell of its face, in Mg₃, Pr at 1.9 Å, Mg at 2.5 Å", "the potential has no spin, and was given La in place of Pr"], "other_endings": ["with PrMg₂ ending in Pr, Mg at 0.6 Å, Pr at 1.3 Å, the search's own cells rank 0.62 J/m² behind in the same DFT, and that pair was taken no further"], "bonding": "shortest distance across 2.33 Å (Mg–B, the film's atom first); contacts within 1.17 times their covalent radii and 0.7 Å of both atoms' shortest: Mg–B 57.1 per nm² at 2.33–2.46 Å, Pr–B 19.0 per nm² at 2.90–3.01 Å", "structure": {"cell_A": [[10.448, 0.0, 0.0], [-5.224, 9.049, 0.0], [0.0, 0.0, 40.32]], "symbols": "B B B Zr B B B B B B B B B B B B Zr B B B B B B B B B B B B Zr B B B B B B B B B B B B Zr B B B B B B B B B B B B Zr B B B B B B B B B B B B Zr B B B B B B B B B B B B Zr B B B B B B B B B B B B Zr B B B B B B B B B B B B Zr B B B B B B B B B B B B Zr B B B B B B B B B B B B Zr B B B B B B B B B B B B Zr B B B B B B B B B Pr Mg Pr Mg Mg Mg Pr Mg Pr Mg Mg Mg Pr Mg Pr Mg Mg Mg Pr Mg Pr Mg Mg Mg Pr Mg Pr Mg Mg Mg Pr Mg Pr Mg Mg Mg Pr Mg Pr Mg Mg Mg Pr Mg Pr Mg Mg Mg Pr Mg Pr Mg Mg Mg", "substrate_atoms": 156, "positions_from_the_learned_potential_A": [[1.81, 1.98, 7.3], [2.62, 0.59, 7.3], [3.42, 1.98, 7.29], [10.44, 0.01, 8.08], [0.87, 2.52, 8.54], [-0.0, 4.02, 8.54], [-0.87, 2.52, 8.54], [3.45, 3.02, 10.0], [1.77, 3.02, 10.0], [4.34, 1.48, 10.0], [3.5, 0.02, 10.0], [0.88, 1.48, 9.99], [1.72, 0.02, 10.0], [-0.89, 3.53, 11.45], [-0.0, 1.99, 11.45], [0.89, 3.53, 11.45], [2.61, 1.51, 12.13], [-1.73, 4.01, 12.81], [-0.0, 1.02, 12.81], [1.73, 4.01, 12.81], [3.45, -0.0, 14.26], [1.77, -0.0, 14.26], [1.73, 2.99, 14.26], [0.89, 1.54, 14.26], [-1.73, 2.99, 14.26], [-0.89, 1.54, 14.26], [4.34, 0.51, 15.7], [2.61, 3.5, 15.71], [0.88, 0.5, 15.7], [0.01, 3.02, 16.57], [3.5, 0.98, 17.07], [2.61, 2.53, 17.09], [1.73, 0.97, 17.06], [0.86, 1.5, 18.49], [9.57, 1.5, 18.56], [-0.88, 4.51, 18.53], [8.69, 3.01, 18.58], [0.9, 4.52, 18.59], [1.75, 3.04, 18.58], [-0.8, 6.5, 7.3], [0.0, 5.11, 7.3], [0.8, 6.5, 7.29], [7.83, 4.53, 8.08], [-1.75, 7.05, 8.54], [-2.61, 8.55, 8.54], [-3.48, 7.04, 8.54], [0.84, 7.54, 10.0], [-0.84, 7.54, 10.0], [1.73, 6.01, 10.0], [0.88, 4.55, 10.0], [-1.73, 6.01, 9.99], [-0.89, 4.55, 10.0], [-3.5, 8.05, 11.45], [-2.61, 6.52, 11.45], [-1.73, 8.05, 11.45], [0.0, 6.03, 12.13], [-4.34, 8.54, 12.81], [-2.61, 5.55, 12.81], [-0.89, 8.54, 12.81], [0.84, 4.52, 14.26], [-0.84, 4.52, 14.26], [-0.89, 7.51, 14.26], [-1.73, 6.06, 14.26], [6.11, 7.51, 14.26], [-3.5, 6.06, 14.26], [1.73, 5.03, 15.71], [-0.0, 8.03, 15.7], [-1.73, 5.03, 15.7], [-2.61, 7.54, 16.56], [0.89, 5.52, 17.09], [-0.02, 7.06, 17.06], [-0.9, 5.53, 17.07], [-1.76, 6.03, 18.57], [-3.46, 6.03, 18.56], [-3.49, 9.02, 18.56], [-4.34, 7.55, 18.57], [-1.74, 9.03, 18.58], [-0.89, 7.55, 18.56], [7.04, 1.98, 7.3], [7.84, 0.59, 7.3], [8.64, 1.98, 7.29], [5.22, 0.01, 8.08], [6.09, 2.52, 8.54], [5.22, 4.02, 8.54], [4.36, 2.52, 8.54], [8.68, 3.02, 10.0], [6.99, 3.02, 10.0], [9.56, 1.48, 10.0], [8.72, 0.02, 10.0], [6.1, 1.48, 9.99], [6.95, 0.02, 10.0], [4.34, 3.53, 11.45], [5.22, 1.99, 11.45], [6.11, 3.53, 11.45], [7.84, 1.51, 12.13], [3.5, 4.01, 12.81], [5.22, 1.02, 12.81], [6.95, 4.01, 12.81], [8.68, -0.0, 14.26], [7.0, -0.0, 14.26], [6.95, 2.99, 14.26], [6.11, 1.54, 14.26], [3.5, 2.99, 14.26], [4.34, 1.54, 14.26], [9.56, 0.5, 15.7], [7.84, 3.5, 15.7], [6.1, 0.51, 15.7], [5.22, 3.01, 16.57], [8.72, 0.98, 17.07], [7.85, 2.53, 17.07], [6.94, 1.0, 17.08], [6.1, 1.49, 18.58], [4.36, 1.5, 18.53], [4.32, 4.51, 18.58], [3.47, 3.04, 18.59], [6.1, 4.51, 18.49], [6.98, 3.01, 18.55], [4.43, 6.5, 7.3], [5.23, 5.11, 7.3], [6.03, 6.5, 7.29], [2.61, 4.53, 8.08], [3.48, 7.05, 8.54], [2.61, 8.55, 8.54], [1.74, 7.04, 8.54], [6.06, 7.54, 10.0], [4.38, 7.54, 10.0], [6.95, 6.01, 10.0], [6.11, 4.55, 10.0], [3.49, 6.01, 9.99], [4.33, 4.55, 10.0], [1.73, 8.05, 11.45], [2.61, 6.52, 11.45], [3.5, 8.05, 11.45], [5.22, 6.03, 12.13], [0.89, 8.54, 12.81], [2.61, 5.55, 12.81], [4.34, 8.54, 12.81], [6.06, 4.52, 14.26], [4.38, 4.52, 14.26], [4.34, 7.51, 14.26], [3.5, 6.06, 14.26], [0.89, 7.51, 14.26], [1.73, 6.06, 14.26], [6.96, 5.03, 15.7], [5.23, 8.03, 15.7], [3.5, 5.03, 15.71], [2.62, 7.53, 16.56], [6.13, 5.54, 17.06], [5.24, 7.06, 17.07], [4.34, 5.52, 17.09], [3.47, 6.0, 18.59], [1.76, 6.0, 18.58], [6.96, 0.01, 18.55], [0.88, 7.54, 18.49], [8.72, 0.01, 18.58], [4.35, 7.54, 18.52], [-2.61, 7.52, 33.03], [0.87, 7.53, 32.7], [-0.87, 4.51, 31.95], [-3.48, 9.04, 30.05], [-0.87, 7.53, 30.05], [6.97, 6.02, 30.05], [-0.87, 4.51, 28.1], [-2.61, 7.53, 27.5], [0.87, 7.53, 26.89], [-1.74, 6.02, 24.96], [0.87, 4.51, 24.96], [-1.74, 9.04, 24.95], [0.87, 7.53, 23.25], [-0.87, 4.51, 22.53], [-2.61, 7.54, 20.95], [0.01, 2.99, 20.11], [7.81, 4.51, 20.16], [0.02, 6.05, 20.17], [7.84, 1.49, 33.03], [0.87, 1.5, 32.7], [4.36, 7.53, 31.95], [6.97, 3.0, 30.05], [9.58, 1.5, 30.05], [1.75, 9.04, 30.05], [4.36, 7.53, 28.1], [7.84, 1.5, 27.5], [0.87, 1.5, 26.89], [3.49, 9.04, 24.96], [6.09, 7.53, 24.96], [8.71, 3.0, 24.95], [0.87, 1.5, 23.25], [4.35, 7.53, 22.53], [7.83, 1.5, 21.05], [5.23, 6.0, 20.17], [2.59, 7.54, 20.11], [0.0, 0.02, 20.16], [2.61, 4.5, 33.03], [6.09, 4.51, 32.7], [4.36, 1.5, 31.95], [1.74, 6.02, 30.05], [4.36, 4.51, 30.05], [1.75, 3.0, 30.05], [4.36, 1.5, 28.1], [2.61, 4.52, 27.5], [6.09, 4.51, 26.89], [3.49, 3.01, 24.96], [6.09, 1.5, 24.96], [3.48, 6.02, 24.95], [6.1, 4.51, 23.25], [4.35, 1.51, 22.53], [2.61, 4.52, 21.05], [0.02, 9.03, 20.16], [2.59, 1.51, 20.17], [5.24, 3.03, 20.1]], "relaxed_positions_A": [[1.81, 1.98, 7.3], [2.62, 0.59, 7.3], [3.42, 1.98, 7.29], [10.44, 0.01, 8.08], [0.87, 2.52, 8.54], [-0.0, 4.02, 8.54], [-0.87, 2.52, 8.54], [3.45, 3.02, 10.0], [1.77, 3.02, 10.0], [4.34, 1.48, 10.0], [3.5, 0.02, 10.0], [0.88, 1.48, 9.99], [1.72, 0.02, 10.0], [-0.89, 3.53, 11.45], [-0.0, 1.99, 11.45], [0.89, 3.53, 11.45], [2.61, 1.51, 12.13], [-1.73, 4.01, 12.81], [0.0, 1.02, 12.81], [1.73, 4.01, 12.81], [3.45, 0.0, 14.26], [1.77, 0.0, 14.26], [1.73, 2.99, 14.26], [0.89, 1.54, 14.26], [-1.73, 2.99, 14.26], [-0.89, 1.54, 14.26], [4.34, 0.51, 15.7], [2.61, 3.5, 15.72], [0.88, 0.5, 15.69], [0.04, 3.01, 16.6], [3.49, 0.98, 17.07], [2.61, 2.53, 17.1], [1.73, 0.98, 17.05], [0.87, 1.51, 18.49], [9.59, 1.5, 18.57], [-0.86, 4.51, 18.52], [8.72, 3.02, 18.57], [0.91, 4.52, 18.61], [1.76, 3.04, 18.61], [-0.8, 6.5, 7.3], [0.0, 5.11, 7.3], [0.8, 6.5, 7.29], [7.83, 4.53, 8.08], [-1.75, 7.05, 8.54], [-2.61, 8.55, 8.54], [-3.48, 7.04, 8.54], [0.84, 7.54, 10.0], [-0.84, 7.54, 10.0], [1.73, 6.01, 10.0], [0.88, 4.55, 10.0], [-1.73, 6.01, 9.99], [-0.89, 4.55, 10.0], [-3.5, 8.05, 11.45], [-2.61, 6.52, 11.45], [-1.73, 8.05, 11.45], [0.0, 6.03, 12.13], [-4.34, 8.54, 12.81], [-2.61, 5.55, 12.81], [-0.89, 8.54, 12.81], [0.84, 4.52, 14.26], [-0.84, 4.52, 14.26], [-0.89, 7.51, 14.26], [-1.73, 6.06, 14.26], [6.11, 7.51, 14.26], [-3.5, 6.06, 14.26], [1.72, 5.04, 15.72], [-0.01, 8.03, 15.69], [-1.73, 5.04, 15.7], [-2.6, 7.54, 16.62], [0.89, 5.52, 17.11], [-0.02, 7.06, 17.05], [-0.89, 5.53, 17.06], [-1.75, 6.03, 18.57], [-3.46, 6.03, 18.56], [-3.48, 9.03, 18.55], [-4.33, 7.55, 18.56], [-1.72, 9.03, 18.57], [-0.87, 7.55, 18.56], [7.04, 1.98, 7.3], [7.84, 0.59, 7.3], [8.64, 1.98, 7.29], [5.22, 0.01, 8.08], [6.09, 2.52, 8.54], [5.22, 4.02, 8.54], [4.36, 2.52, 8.54], [8.68, 3.02, 10.0], [6.99, 3.02, 10.0], [9.56, 1.48, 10.0], [8.72, 0.02, 10.0], [6.1, 1.48, 9.99], [6.95, 0.02, 10.0], [4.34, 3.53, 11.45], [5.22, 1.99, 11.45], [6.11, 3.53, 11.45], [7.84, 1.51, 12.13], [3.5, 4.01, 12.81], [5.22, 1.02, 12.81], [6.95, 4.01, 12.81], [8.68, 0.0, 14.26], [7.0, 0.0, 14.26], [6.95, 2.99, 14.26], [6.11, 1.54, 14.26], [3.5, 2.99, 14.26], [4.34, 1.54, 14.26], [9.56, 0.51, 15.71], [7.84, 3.5, 15.7], [6.11, 0.51, 15.7], [5.22, 3.02, 16.6], [8.72, 0.99, 17.08], [7.84, 2.53, 17.08], [6.95, 1.0, 17.08], [6.1, 1.5, 18.58], [4.37, 1.5, 18.53], [4.34, 4.51, 18.6], [3.49, 3.03, 18.6], [6.1, 4.51, 18.49], [6.98, 3.02, 18.57], [4.43, 6.5, 7.3], [5.23, 5.11, 7.3], [6.03, 6.5, 7.29], [2.61, 4.53, 8.08], [3.48, 7.05, 8.54], [2.61, 8.55, 8.54], [1.74, 7.04, 8.54], [6.06, 7.54, 10.0], [4.38, 7.54, 10.0], [6.95, 6.01, 10.0], [6.11, 4.55, 10.0], [3.49, 6.01, 9.99], [4.33, 4.55, 10.0], [1.73, 8.05, 11.45], [2.61, 6.52, 11.45], [3.5, 8.05, 11.45], [5.22, 6.03, 12.13], [0.89, 8.54, 12.81], [2.61, 5.55, 12.81], [4.34, 8.54, 12.81], [6.06, 4.52, 14.26], [4.38, 4.52, 14.26], [4.34, 7.51, 14.26], [3.5, 6.06, 14.26], [0.89, 7.51, 14.26], [1.73, 6.06, 14.26], [6.96, 5.04, 15.7], [5.22, 8.03, 15.7], [3.5, 5.04, 15.72], [2.63, 7.51, 16.6], [6.12, 5.54, 17.05], [5.24, 7.06, 17.06], [4.34, 5.52, 17.1], [3.48, 6.01, 18.61], [1.77, 6.01, 18.61], [6.97, -0.01, 18.56], [0.89, 7.54, 18.48], [8.73, -0.0, 18.58], [4.35, 7.54, 18.53], [-2.61, 7.51, 33.15], [0.87, 7.52, 32.82], [-0.87, 4.51, 32.07], [-3.48, 9.03, 30.17], [-0.87, 7.52, 30.17], [6.97, 6.01, 30.17], [-0.87, 4.51, 28.22], [-2.61, 7.53, 27.62], [0.87, 7.52, 27.01], [-1.74, 6.02, 25.08], [0.87, 4.51, 25.08], [-1.74, 9.03, 25.07], [0.88, 7.53, 23.25], [-0.86, 4.53, 22.6], [-2.6, 7.53, 20.9], [0.02, 2.99, 20.17], [7.82, 4.51, 20.2], [0.04, 6.05, 20.21], [7.84, 1.48, 33.15], [0.87, 1.49, 32.82], [4.36, 7.52, 32.07], [6.97, 3.0, 30.17], [9.58, 1.49, 30.17], [1.75, 9.03, 30.17], [4.36, 7.52, 28.22], [7.84, 1.49, 27.62], [0.87, 1.49, 27.01], [3.49, 9.03, 25.08], [6.09, 7.52, 25.08], [8.71, 3.0, 25.07], [0.87, 1.5, 23.25], [4.37, 7.54, 22.6], [7.84, 1.5, 21.0], [5.24, 5.99, 20.21], [2.6, 7.53, 20.17], [0.01, 0.02, 20.2], [2.61, 4.5, 33.15], [6.09, 4.51, 32.82], [4.36, 1.49, 32.07], [1.74, 6.01, 30.17], [4.36, 4.51, 30.17], [1.75, 3.0, 30.17], [4.36, 1.49, 28.22], [2.61, 4.51, 27.62], [6.09, 4.51, 27.01], [3.49, 3.0, 25.08], [6.09, 1.49, 25.08], [3.49, 6.01, 25.07], [6.09, 4.5, 23.25], [4.36, 1.5, 22.6], [2.62, 4.52, 21.07], [0.03, 9.02, 20.2], [2.59, 1.51, 20.21], [5.25, 3.03, 20.17]], "largest_force_eV_per_A": 0.014}, "notes_on_the_results": {"warnings": ["Alone, the slab of ZrB₁₂ has rearranged, moving an atom of B by 1.4 Å. Its bare levels are that slab's, and the work is measured against it.", "The method joins the film to the table's slab again only where under 0.5 J/m² of work is left, so this joined cell is the search's own, and may not be the lowest. A lower one would have a higher work, and could have another line-up and dipole.", "The comparison with measurements had each search's own bare slabs and joined cell, so it doesn't test a work that is found this way."]}, "run_times": ["structure search with the learned potential PET-MAD and D3 (210 atoms): 453 s on 16 vCPUs (Intel Xeon).", "r²SCAN+rVV10 relaxation of a slab in our DFT code, 5 runs (54 to 210 atoms): 55 to 679 s each on 16 vCPUs (AMD EPYC, Intel Xeon).", "r²SCAN+rVV10 single point of a slab in our DFT code, 5 runs (54 to 210 atoms): 54 to 360 s each on 16 vCPUs (AMD EPYC, Intel Xeon).", "r²SCAN+rVV10 single point of the table's slab in our DFT code (156 atoms): 113 s on 16 vCPUs (Intel Xeon)."]}